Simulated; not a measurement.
{"formula": "Mn2Pd8As", "space_group": "Immm", "property": "relaxed structure and formation energy", "method": {"name": "r²SCAN", "program": "dft", "known_error": "On magnetic metals in our tests, it missed measured formation enthalpies by 0.08 eV per atom and volumes by 2% on average. Its competing phases and elements may have used any of our builds. Put on one zero, their energies agreed within 0.13 meV per atom in nine of ten, but about one magnetic run in fifty ended in another state."}, "notes": ["A learned potential took the relaxation's first steps, and DFT finished it. No distortion of lower symmetry was looked for, except any that an order of spins or orbitals brings, so the crystal may be unstable against one.", "The hull is built from a list of measured and predicted phases of these elements, in the same method. Most of those were relaxed by a learned potential and then loosely by DFT, which in a few left the potential's cell as it was.", "In our tests the cohesive energies of 22 transition metals missed by 0.4 eV per atom on average, and a compound carries its elements' errors in proportion.", "The states at the Fermi level are averaged over about 0.1 eV.", "A label such as Pd1 counts that element's sites, in the structure's order.", "r²SCAN can give a metal moments that are too large, or that the real one lacks, and can choose the wrong order."], "structure": {"cell": {"a": 4.457, "b": 5.668, "c": 13.433}, "sites": [["Mn", "4i", 0, 0, 0.1876], ["Pd", "4g", 0, 0.2443, 0], ["Pd", "4j", 0.5, 0, 0.3154], ["Pd", "8l", 0, 0.2609, 0.3612], ["As", "2c", 0.5, 0.5, 0]], "relaxed_in": "r²SCAN", "before_relaxation": {"source": "a calculated one from the Alexandria database", "space_group": "Immm", "cell": {"a": 4.478, "b": 5.725, "c": 13.508}, "sites": [["Mn", "4i", 0, 0, 0.1878], ["Pd", "4g", 0, 0.2442, 0], ["Pd", "4j", 0.5, 0, 0.3154], ["Pd", "8l", 0, 0.2614, 0.3609], ["As", "2c", 0.5, 0.5, 0]]}}, "values": {"formation_energy_eV_per_atom": -0.354, "energy_above_hull_meV_per_atom": 63, "cohesive_energy_eV_per_atom": 4.18, "band_gap_eV": 0.0, "states_at_fermi_level_per_eV_per_atom": 0.32, "unenhanced_sommerfeld_coefficient_mJ_per_K2_per_mol_of_atoms": 0.74, "density_g_per_cm3": 10.14, "volume_Å3_per_atom": 15.42, "magnetic_order": "antiferromagnetic", "kind_of_order_is_decided_in_this_method": true, "net_moment_μB_per_formula_unit": 0.0, "dimensions_of_bonding": 3, "is_polar": false, "nearest_neighbours_Å": {"Pd–As": 2.38, "Mn–Pd": 2.69, "Pd–Pd": 2.71}, "neighbours": {"Mn": "12 Pd at 2.69 to 2.88 Å [anticuboctahedron]", "Pd1": "2 As at 2.66 Å, 8 Pd at 2.77 to 2.91 Å and 2 Mn at 2.88 Å", "Pd2": "8 Pd (2 at 2.73, 4 at 2.74 and 2 at 2.87 Å) and 4 Mn (2 at 2.81 and 2 at 2.83 Å) [anticuboctahedron]", "Pd3": "1 As at 2.38 Å, 3 Mn (2 at 2.69 and 1 at 2.76 Å) and 7 Pd at 2.71 to 2.96 Å", "As": "8 Pd (4 at 2.38 and 4 at 2.66 Å)"}, "shortest_distances_of_other_pairs_Å": {"Mn–Mn": 3.98}, "lowest_mixture_of_other_formulas": [{"formula": "MnPd5As", "space_group": "P4/mmm", "share_of_atoms": 0.636, "formation_energy_eV_per_atom": -0.448, "structure_is_from": "OQMD"}, {"formula": "MnPd3", "space_group": "I4/mmm", "share_of_atoms": 0.364, "formation_energy_eV_per_atom": -0.364, "structure_is_from": "the Materials Project"}], "energy_above_that_mixture_meV_per_atom": 63}, "notes_on_the_results": {"notes": ["The formation energy is relative to antiferromagnetic δ-Mn (lower in r²SCAN than its usual form), fcc Pd (ferromagnetic in r²SCAN, unlike the real metal; the moments lower that metal by about 10 meV per Pd atom) and black As (not its usual form).", "Another structure of this formula, one built by analogy with a form of Pt₈In₂As, in space group P4/mmm, lies 59 meV per atom below the crystal. That structure has a formation energy of −0.413 eV per atom and 15.3 Å³ per atom, and is listed with 11 atoms in its primitive cell. On its own mesh of k-points, that structure's gap is zero in r²SCAN (a full calculation may find another magnetic order)."]}, "run_times": {"relaxation_and_ground_state": ["The learned potential PET-OMat, first guess at the structure, which DFT may not use (11 atoms): 12 s on 4 vCPUs (AMD EPYC).", "r²SCAN single point, 3 runs (11 atoms, spin-polarised): from 20 s (48 k-points) to 62 s (243 k-points, light settings) on 4 vCPUs (Intel Xeon), summing to 1.7 min.", "r²SCAN single point, 14 runs (spin-polarised): from 9 s (11 atoms, 320 k-points, light settings) to 58 s (22 atoms, 216 k-points, light settings) on 16 vCPUs (Intel Xeon), summing to 7.6 min.", "r²SCAN relaxation, 2 runs (spin-polarised): 27 s (11 atoms, 240 k-points, 5 steps) and 1.7 min (22 atoms, 270 k-points, 4 steps) on 16 vCPUs (Intel Xeon).", "r²SCAN single point with band energies (22 atoms, 270 k-points, bands at 152 k-points, spin-polarised): 99 s on 16 vCPUs (Intel Xeon).", "Together these used 3.2 vCPU-hours."]}}